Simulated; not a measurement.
{"formula": "BaAl2O4", "space_group": "Ama2", "property": "dielectric response", "method": {"name": "r²SCAN perturbation theory, at 0 K", "program": "dft", "known_error": "In our tests against measurements, in r²SCAN, electronic permittivities of main-group and closed-shell compounds were typically 4% too high (65 crystals), and static ones under 20 were 4% off (85, mostly measured at room temperature)."}, "notes": ["The indices and the reflectance, at normal incidence, hold well below the gap and above the vibrations, and the polarisability is by Clausius and Mossotti's relation. A single permittivity is a mean over directions, and the single index and the reflectance follow from the mean electronic permittivity. The principal indices are listed lowest first, and the birefringence is their spread.", "Tensors have x along a and y in the plane of a and b, and a Born tensor is that of the atom at its site's listed position, with a row for each direction of the field. An element's sites are numbered in the structure's order.", "The listed frequencies are harmonic, at Γ and transverse, with each degenerate set given once. Stability away from Γ wasn't calculated.", "The static permittivity is for a cell that keeps its shape, so it leaves out any part from a piezoelectric strain.", "The remaining notes are on the crystal's structure and ground state.", "The gap in r²SCAN is typically 20 to 30% too narrow, by our tests."], "values": {"static_permittivity": 9.81, "electronic_permittivity": 2.87, "ionic_permittivity": 6.94, "refractive_index": 1.69, "principal_refractive_indices": [1.684, 1.699, 1.699], "birefringence": 0.015, "reflectance_below_the_gap": 0.066, "electronic_polarisability_Å3_per_formula_unit": 9.52, "static_permittivity_tensor": [[12.0, 0, 0], [0, 8.64, 0], [0, 0, 8.83]], "electronic_permittivity_tensor": [[2.89, 0, 0], [0, 2.88, 0], [0, 0, 2.84]], "born_charges_e": [{"site": "Ba", "mean": 2.62, "tensor": [[2.9, 0, 0], [0, 2.59, 0.04], [0, 0.08, 2.38]]}, {"site": "Al", "mean": 2.5, "tensor": [[2.38, 0.01, 0], [0.01, 2.55, 0.01], [0.02, 0, 2.57]]}, {"site": "O1", "mean": -1.89, "tensor": [[-1.72, 0.37, 0], [0.34, -2.24, 0], [0, 0, -1.72]]}, {"site": "O2", "mean": -1.95, "tensor": [[-2.51, 0, 0], [0, -1.75, -0.18], [0, -0.17, -1.59]]}, {"site": "O3", "mean": -1.89, "tensor": [[-1.71, -0.31, -0.24], [-0.27, -1.85, -0.13], [-0.19, -0.12, -2.1]]}], "infrared_active_frequencies_cm-1": [35, 72, 83, 93, 98, 117, 137, 142, 234, 269, 288, 326, 350, 372, 395, 412, 423, 431, 438, 568, 575, 634, 643, 652, 800, 824, 837, 852, 871, 900], "permittivity_that_each_adds": [0.11, 0.82, 0.02, 0.18, 0.74, 1.61, 1.25, 0.52, 0.0, 0.03, 0.0, 0.0, 0.03, 0.08, 0.32, 0.06, 0.07, 0.13, 0.19, 0.01, 0.01, 0.14, 0.02, 0.1, 0.09, 0.16, 0.11, 0.02, 0.06, 0.07], "other_optical_frequencies_cm-1": [121, 133, 256, 304, 400, 453, 631, 822, 946], "highest_polar_longitudinal_frequency_cm-1": 958}, "measured": ["Measured on BaAl2O4 (P63): refractive index 1.683 (at 589 nm)."], "structure": {"cell": {"a": 8.808, "b": 9.124, "c": 5.172}, "sites": [["Ba", "4b", 0.25, 0.003, 0], ["Al", "8c", 0.0546, 0.3303, 0.0111], ["O", "4a", 0, 0, 0.6385], ["O", "4b", 0.25, 0.3181, 0.066], ["O", "8c", 0.0252, 0.3191, 0.6759]], "relaxed_in": "r²SCAN", "starting_structure": "a calculated one from the Open Quantum Materials Database"}, "ground_state": {"method": "r²SCAN", "program": "dft", "energy_above_hull_meV_per_atom": 0, "magnetic_order": "none"}, "notes_on_the_results": {"notes": ["Of the 6.94 that the ions add to the mean permittivity, 1.61 comes from the vibration at 117 cm⁻¹ (kinetic energy 40% O, 38% Ba and 22% Al), 1.25 from that at 137 cm⁻¹ (43% Ba, 39% O and 19% Al) and 0.82 from that at 72 cm⁻¹ (67% O and 26% Al). The lowest vibration that adds 0.1 or more is at 35 cm⁻¹ (99% O), and adds 0.11. The polar vibrations' mean frequency, weighted by what each adds and taken over inverse squares, is 111 cm⁻¹.", "The lowest optical vibration's kinetic energy is 99% O, and the highest one's 80% O and 20% Al."]}, "run_times": {"this_property": ["r²SCAN DFPT Γ-point phonons, permittivity and Born charges with their ground state (14 atoms, 48 k-points, further k-points of its own for the field's response): 25 s on 16 vCPUs (AMD EPYC)."]}}